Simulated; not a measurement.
{"fragment": "CHCHCHC", "formula": "C4H3", "face": "θ-CuAl₂(101)", "about": "Part of a network of reactions for the thermal atomic layer deposition of CuAl2 on itself. The slab was cut from the crystal at rev-vdW-DF2's lattice (a = 6.044, c = 4.870 Å), and is 6.3 Å thick, with its lowest 42% of atoms held and Al and Cu outermost. In rev-vdW-DF2 its surface energy is 20% above that of the lowest face that was tried, (001), at chemical potentials midway between those of the film's equilibria with its two neighbouring solids. In rev-vdW-DF2's tests of this slab with Cl, CO and an adatom, a finer k-mesh than the energies' moved an energy of adsorption by up to 0.03 eV (2.5%), a wider cell (where the site was the same) by 0.01 eV (1.1%), and more held layers by 0.11 eV (10.4%), where the percentages are of those energies' mean size. By rev-vdW-DF2's static energies this ending would take up more Al even at the film's Al-poor limit, so a lone fragment here binds to a face that would probably be partly covered. The film is taken to be this form of the crystal, though it may grow in another, or be amorphous.", "method": "Plane-wave PAW DFT. rev-vdW-DF2 made the structures and vibrations, from starts that learned potentials proposed, and r²SCAN+rVV10, optB88-vdW and RPBE are single points on those structures. optB88-vdW is close kin to rev-vdW-DF2, so their agreement shows little, and RPBE has no dispersion, so it binds large fragments too weakly. A star marks what is adsorbed. Each fragment is alone in its cell on a clean face, where a film that grows is crowded and rough. Energies are electronic, with no zero-point energy unless they say so. The slab is Al48Cu24, with its lowest 30 atoms held, in a cell of 1.41 nm² by 22.5 Å, with a dipole correction. Its k-mesh is 2×2 shifted for structures and 3×3 shifted for energies, which are extrapolated from a Gaussian smearing of 0.2 eV. Each energy had a search for lower electronic states. rev-vdW-DF2's also tested for a magnet, and the other methods have spin only where it found one. Free molecules and solids were relaxed in rev-vdW-DF2 too, in cells and meshes of their own, and each method has one cutoff for them and the slab. Atoms count as bonded within 1.22 times the sum of their covalent radii plus 0.1 Å, and hollows of different stacking aren't told apart. Wavenumbers are with the slab held still, so by the reduced mass the stretch of a bond to one of its atoms is too low, by up to about half where that atom is much the lighter.", "search": "The learned potential PET-MAD relaxed 112 starts, which were made by docking it at random sites. It then tried 64 changes to the lowest. Another learned potential relaxed 144 more starts. DFT relaxed 5 of the proposed structures.", "known_errors": ["Against 9 binding energies of H, O and small molecules on Ru, Rh and Ir, derived from measurements, the mean absolute error was 0.33 eV (29% of the mean size) in rev-vdW-DF2, 0.49 (43%) in r²SCAN+rVV10, 0.33 (29%) in optB88-vdW and 0.29 (25%) in RPBE. In rev-vdW-DF2, all of them were too strong. RPBE's error is mostly that of NH₃ and two alkanes, which it binds too weakly or not at all. In rev-vdW-DF2, 7 differences between them of over 0.2 eV (0.61 on average) were 25% off, and 100% had the right sign. So rev-vdW-DF2 missed our pass mark (0.2 eV and 25%, with differences under 50% off and 85% right in sign). Trends between faces are barely tested. No measured case had a halogen, a precursor or a large ligand, or was on Mo or a compound.", "A random 75 early fragments were searched again, about three times as hard and from another seed. In rev-vdW-DF2 that found a state over 0.1 eV lower (3% of a mean formation energy) in 6 of them, by at most 0.8 eV. The larger ones among them had had about 50 to 65 starts on PET-MAD, where later ones have 112."], "first_starts_that_became_something_else_on_PET-MAD": {"cyclo[CCHCHCH]*": 2, "CHCHCCH*": 1}, "formation_energy_eV": {"reaction": "4 CH4(g) → CHCHCHC* + 6.5 H2(g)", "rev-vdW-DF2": 5.41, "r²SCAN+rVV10": 5.98, "optB88-vdW": 5.25, "RPBE": 6.73, "range": "1.48 eV, 25% of their mean size (0.73 eV without RPBE)", "signs": "agree"}, "in_rev-vdW-DF2": {"bonded": "C to 3 Al; C to 1 Al and 1 Cu", "bonds_to_the_slab_Å": {"C1–Al(s)": [1.94, 2.08, 2.08], "C6–Al(s)": [1.98], "C6–Cu(s)": [2.16]}, "own_bonds_Å": {"C1–C2": 1.41, "C2–H3": 1.1, "C2–C4": 1.43, "C4–H5": 1.1, "C4–C6": 1.41, "C6–H7": 1.09}, "bader_charge_e": -2.56, "bader_charges_e": {"C1": -1.73, "C2": -0.06, "H3": 0.0, "C4": -0.07, "H5": 0.03, "C6": -0.77, "H7": 0.03}, "work_function_eV": {"clean": 4.6, "with_it": 4.41}, "d_band_centre_of_the_bonded_atoms_when_clean_eV": -3.3, "largest_move_of_a_slab_atom_Å": 0.54, "wavenumbers_cm-1": "113 157 277 288 361 397 464 617 713 760 811 918 996 1082 1167 1198 1326 1397 2946 3019 3051", "poses_and_their_eV_above_it_on_the_structures_mesh": [["C to 3 Al; C to 1 Al and 1 Cu", 0.0], ["C to 3 Al and 1 Cu; C to 1 Al and 1 Cu", 0.08], ["C to 2 Al and 1 Cu; C to 1 Cu; C to 1 Al", 0.13], ["C to 2 Al and 1 Cu; C to 1 Al and 1 Cu", 0.26]], "structure_Å": "C1 0.00 0.00 0.14; C2 0.30 -0.67 1.34; H3 -0.46 -1.21 1.93; C4 1.60 -0.56 1.91; H5 1.84 -1.15 2.81; C6 2.51 0.39 1.40; H7 3.43 0.57 1.96; Al(s) 0.69 -0.79 -1.66; Al(s) -1.68 0.83 -0.38; Al(s) 1.54 1.40 0.00; Cu(s) 2.99 -0.96 -0.21"}, "run_times": ["a search for a fragment's poses with the learned potential PET-MAD (79 atoms): 394 s on 16 vCPUs (AMD EPYC).", "relaxations with a learned potential, and not DFT (79 atoms): 11 s on one shared H100.", "rev-vdW-DF2 relaxation of a slab, 6 runs (72 to 79 atoms): 53 to 205 s each on 16 vCPUs (AMD EPYC, Intel Xeon).", "rev-vdW-DF2 single point on a slab, with a search for lower electronic states, 4 runs (72 to 79 atoms): 18 to 276 s each on 16 vCPUs (AMD EPYC, Intel Xeon).", "r²SCAN+rVV10 single point on a slab, with a search for lower electronic states, 2 runs (72 to 79 atoms): 152 to 454 s each on 16 vCPUs (Intel Xeon).", "optB88-vdW single point on a slab, with a search for lower electronic states, 2 runs (72 to 79 atoms): 28 to 46 s each on 16 vCPUs (AMD EPYC).", "RPBE single point on a slab, with a search for lower electronic states, 2 runs (72 to 79 atoms): 21 to 74 s each on 16 vCPUs (AMD EPYC, Intel Xeon).", "rev-vdW-DF2 force constants of an adsorbate by finite differences in the DFT code, 2 runs (79 atoms): 185 to 584 s each on 16 vCPUs (AMD EPYC)."]}